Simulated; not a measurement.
{"fragment": "CH3CCHCH", "formula": "C4H5", "face": "PtSi(011)", "about": "Part of a network of reactions for the thermal atomic layer deposition of PtSi on itself. The slab was cut from the crystal at rev-vdW-DF2's lattice (a = 5.657, b = 3.626, c = 5.967 Å), and is 8.2 Å thick, with its lowest 50% of atoms held and Si outermost. In rev-vdW-DF2 it had the lowest surface energy of 37 endings of 9 low-index faces that aren't polar, each in its smallest cell, at chemical potentials midway between those of the film's equilibria with its two neighbouring solids. In rev-vdW-DF2's tests of this slab with Cl, CO and an adatom, a finer k-mesh than the energies' moved an energy of adsorption by up to 0.02 eV (1.4%), and more held layers by 0.11 eV (9.7%), where the percentages are of those energies' mean size.", "method": "Plane-wave PAW DFT. rev-vdW-DF2 made the structures and vibrations, from starts that learned potentials proposed, and r²SCAN+rVV10, optB88-vdW and RPBE are single points on those structures. optB88-vdW is close kin to rev-vdW-DF2, so their agreement shows little, and RPBE has no dispersion, so it binds large fragments too weakly. A star marks what is adsorbed. Each fragment is alone in its cell on a clean face, where a film that grows is crowded and rough. Energies are electronic, with no zero-point energy unless they say so. The slab is Pt48Si48, with its lowest 48 atoms held, in a cell of 1.58 nm² by 25 Å, with a dipole correction. Its k-mesh is 2×2 shifted for structures and 2×2 shifted for energies, which are extrapolated from a Gaussian smearing of 0.2 eV. Each energy had a search for lower electronic states. rev-vdW-DF2's also tested for a magnet, and the other methods have spin only where it found one. Free molecules and solids were relaxed in rev-vdW-DF2 too, in cells and meshes of their own, and each method has one cutoff for them and the slab. Atoms count as bonded within 1.22 times the sum of their covalent radii plus 0.1 Å, and hollows of different stacking aren't told apart. Wavenumbers are with the slab held still, so by the reduced mass the stretch of a bond to one of its atoms is too low, by up to about half where that atom is much the lighter.", "search": "The learned potential PET-MAD relaxed 112 starts, which were made by docking it at random sites. It then tried 64 changes to the lowest. Another learned potential relaxed 144 more starts. DFT relaxed 5 of the proposed structures.", "known_errors": ["Against 9 binding energies of H, O and small molecules on Ru, Rh and Ir, derived from measurements, the mean absolute error was 0.33 eV (29% of the mean size) in rev-vdW-DF2, 0.49 (43%) in r²SCAN+rVV10, 0.33 (29%) in optB88-vdW and 0.29 (25%) in RPBE. In rev-vdW-DF2, all of them were too strong. RPBE's error is mostly that of NH₃ and two alkanes, which it binds too weakly or not at all. In rev-vdW-DF2, 7 differences between them of over 0.2 eV (0.61 on average) were 25% off, and 100% had the right sign. So rev-vdW-DF2 missed our pass mark (0.2 eV and 25%, with differences under 50% off and 85% right in sign). Trends between faces are barely tested. No measured case had a halogen, a precursor or a large ligand, or was on Mo or a compound.", "A random 75 early fragments were searched again, about three times as hard and from another seed. In rev-vdW-DF2 that found a state over 0.1 eV lower (3% of a mean formation energy) in 6 of them, by at most 0.8 eV. The larger ones among them had had about 50 to 65 starts on PET-MAD, where later ones have 112."], "first_starts_that_became_something_else_on_PET-MAD": {"cyclo[C(CH3)CHCH]*": 10, "CH3CCCH* + H*": 7}, "formation_energy_eV": {"reaction": "4 CH4(g) → CH3CCHCH* + 5.5 H2(g)", "rev-vdW-DF2": 3.33, "r²SCAN+rVV10": 3.58, "optB88-vdW": 3.3, "RPBE": 4.4, "range": "1.10 eV, 30% of their mean size (0.28 eV without RPBE)", "signs": "agree"}, "in_rev-vdW-DF2": {"bonded": "C to 1 Pt and 1 Si; C to 1 Si", "bonds_to_the_slab_Å": {"C1–Si(s)": [1.88], "C1–Pt(s)": [2.27], "C5–Si(s)": [1.87]}, "own_bonds_Å": {"C1–H2": 1.1, "C1–C3": 1.47, "C3–H4": 1.1, "C3–C5": 1.36, "C5–C6": 1.5, "C6–H7": 1.1, "C6–H8": 1.1, "C6–H9": 1.1}, "bader_charge_e": -1.34, "bader_charges_e": {"C1": -0.78, "H2": 0.06, "C3": -0.02, "H4": 0.03, "C5": -0.7, "C6": 0.04, "H7": 0.01, "H8": 0.02, "H9": 0.01}, "work_function_eV": {"clean": 5.07, "with_it": 4.72}, "d_band_centre_of_the_bonded_atoms_when_clean_eV": -3.52, "largest_move_of_a_slab_atom_Å": 0.11, "poses_and_their_eV_above_it_on_the_structures_mesh": [["C to 1 Pt and 1 Si; C to 1 Si", 0.0], ["C to 1 Pt and 1 Si; C to 1 Si", 0.02], ["C to 1 Si; C to 1 Pt and 1 Si", 0.13], ["C to 1 Si (×2)", 0.35]], "structure_Å": "C1 0.00 0.00 1.13; H2 1.00 -0.20 1.54; C3 -1.12 -0.22 2.05; H4 -0.93 0.06 3.10; C5 -2.37 -0.66 1.72; C6 -3.52 -0.73 2.67; H7 -3.24 -0.40 3.68; H8 -4.35 -0.09 2.31; H9 -3.93 -1.75 2.73; Pt(s) -0.23 -0.91 -0.94; Si(s) -0.10 1.46 -0.05; Si(s) -2.50 -1.10 -0.09"}, "run_times": ["a search for a fragment's poses with the learned potential PET-MAD (105 atoms): 864 s on 16 vCPUs (AMD EPYC).", "relaxations with a learned potential, and not DFT (105 atoms): 17 s on one shared H100.", "rev-vdW-DF2 relaxation of a slab, 6 runs (96 to 105 atoms): 43 to 690 s each on 16 vCPUs (AMD EPYC, Intel Xeon).", "rev-vdW-DF2 single point on a slab, with a search for lower electronic states, 3 runs (96 to 105 atoms): 25 to 344 s each on 16 vCPUs (AMD EPYC).", "r²SCAN+rVV10 single point on a slab, with a search for lower electronic states, 2 runs (96 to 105 atoms): 137 to 415 s each on 16 vCPUs (AMD EPYC, Intel Xeon).", "optB88-vdW single point on a slab, with a search for lower electronic states, 2 runs (96 to 105 atoms): 42 to 305 s each on 16 vCPUs (AMD EPYC, Intel Xeon).", "RPBE single point on a slab, with a search for lower electronic states, 2 runs (96 to 105 atoms): 25 to 70 s each on 16 vCPUs (AMD EPYC, Intel Xeon).", "rev-vdW-DF2 force constants of an adsorbate by finite differences in the DFT code, 2 runs (105 atoms): 758 to 966 s each on 16 vCPUs (AMD EPYC, Intel Xeon)."]}